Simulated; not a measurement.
{"formula": "MgTi2Pt3", "space_group": "Cmmm", "property": "altermagnetism and spin splitting", "method": {"name": "r²SCAN", "program": "dft", "known_error": "Its classing of a given order agreed with a second analysis for all 137 antiferromagnets in our tests, so it is as sure as the calculated order and structure."}, "notes": ["In the calculated order, spins are parallel out to 6.46 Å, and opposed in all of the Ti2–Ti2 pairs at 7.45 Å and in all of the Ti3–Ti3 pairs at 7.45 Å. An element's sites are numbered as they come in the structure. The real crystal's pattern can be another.", "The values leave out spin–orbit coupling.", "The remaining notes are on the crystal's structure and ground state.", "r²SCAN can give a metal moments that are too large, or that the real one lacks, and can choose the wrong order."], "caution": "The crystal's structure or ground state is in some doubt; see the notes after the results.", "structure": {"cell": {"a": 4.074, "b": 12.192, "c": 7.455}, "sites": [["Mg", "4i", 0, 0.3295, 0], ["Ti", "2a", 0, 0, 0], ["Ti", "2d", 0, 0, 0.5], ["Ti", "4j", 0, 0.3355, 0.5], ["Pt", "4l", 0, 0.5, 0.2403], ["Pt", "8n", 0, 0.1639, 0.2524]], "relaxed_in": "r²SCAN", "starting_structure": "a calculated one from the Alexandria database"}, "values": {"is_altermagnet": false, "largest_spin_moment_within_a_sphere_μB": 0.74}, "ground_state": {"method": "r²SCAN", "program": "dft", "energy_above_hull_meV_per_atom": 32, "magnetic_order": "antiferromagnetic", "kind_of_order_is_decided_in_this_method": false}, "notes_on_the_results": {"notes": ["It isn't an altermagnet, since a translation takes one spin's atoms to the other's, which makes the two spins' bands the same at every k-point. None of the orders that were searched is one.", "The remaining notes are on the crystal's structure and ground state.", "The magnetic order is undecided, since the lowest states are too close to rank with confidence."]}}